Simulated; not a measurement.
{"formula": "CaHfTi2O7", "space_group": "P-1", "property": "point defect", "of": {"defect": "Ti on Hf's site", "site": ["Hf", "2i", 0.4993, 0.7551, 0.9739]}, "method": {"name": "HSE06 supercell at one k-point, with the atoms held where r²SCAN left them after a search in PBEsol, and corrected for its size", "program": "VASP 6.6.1, with our DFT code for the band gap and the permittivities, and pydefect 0.10.1 for the correction"}, "notes": ["VASP then ran HSE06 on six of the defect's structures and on the perfect cell, with the atoms held. Those are the states that were stable in r²SCAN or might become so, with any other spin that lay lowest in PBEsol but that neither of the two could hold, and the hybrid hasn't tested any other charge. The valence-band top is the perfect cell's highest level, moved by r²SCAN's step from its k-point to the true top, and the gap of 4.6 eV is HSE06's by our DFT code. These values leave out spin–orbit coupling, which hardly changes the ground state's gap.", "Where Ti has a partly filled d or f shell, its levels are less sure, since its structures and spins come from semilocal functionals, and a hybrid too can misplace such a shell.", "An electron that might trap itself beside it wasn't sought. This Ti has no valence electron left to give once the defect's charge is 0, so at +4 the further holes are on the host's atoms. Only the nearest neighbours are listed, so longer bonds may be left out.", "The remaining notes are on the crystal's structure and ground state.", "In a wide-gap oxide of Ti, V, Nb, Ta, Mo or W, the gap in r²SCAN is typically 0 to 15% below the measured edge of absorption, by our tests."], "caution": "Some of these results are doubtful; see the notes after them.", "values": {"host_band_gap_eV": 4.63, "stable_charges": [4, 0], "further_charges_may_be_stable": true, "transition_levels": [{"charges": "+4/0", "above_valence_band_eV": 1.25, "below_conduction_band_eV": 3.38}]}, "structure": {"cell": {"a": 7.188, "b": 7.216, "c": 11.335, "alpha": 81.03, "beta": 80.87, "gamma": 60.64}, "sites": [["Ca", "2i", 0.0002, 0.2451, 0.0095], ["Ca", "2i", 0.2527, 0.4995, 0.4998], ["Hf", "2i", 0.2544, 0.9989, 0.4756], ["Hf", "2i", 0.4993, 0.7551, 0.9739], ["Ti", "2i", 0.0838, 0.4774, 0.2531], ["Ti", "2i", 0.1272, 0.8768, 0.2454], ["Ti", "2i", 0.3589, 0.6341, 0.7475], ["Ti", "2i", 0.374, 0.1287, 0.7515], ["O", "2i", 0.0381, 0.882, 0.4178], ["O", "2i", 0.0666, 0.2226, 0.7858], ["O", "2i", 0.0775, 0.838, 0.7825], ["O", "2i", 0.1111, 0.3256, 0.4015], ["O", "2i", 0.1655, 0.3927, 0.1032], ["O", "2i", 0.2111, 0.8764, 0.0706], ["O", "2i", 0.2444, 0.4458, 0.7219], ["O", "2i", 0.2991, 0.5553, 0.2784], ["O", "2i", 0.3397, 0.9248, 0.2933], ["O", "2i", 0.3774, 0.1166, 0.5823], ["O", "2i", 0.3798, 0.705, 0.5734], ["O", "2i", 0.3808, 0.1247, 0.9207], ["O", "2i", 0.3841, 0.5344, 0.9163], ["O", "2i", 0.4438, 0.8353, 0.792]], "relaxed_in": "r²SCAN", "starting_structure": "a guess, made by putting other elements into another crystal's structure, and relaxing or resizing it with learned potentials"}, "ground_state": {"method": "r²SCAN", "program": "our DFT code", "energy_above_hull_meV_per_atom": 0, "magnetic_order": "none"}, "notes_on_the_results": {"notes": ["Charges from +4 to −2 were calculated, in a supercell of 132 atoms whose images lie 12.4 Å apart. There, at one mean-value k-point, away from Γ, VASP relaxed 23 defect structures with PBEsol, and then, with r²SCAN, the best at each charge that the defect held. A relaxation stops, often at its first step in the second functional, once it is predicted to gain under 4 meV more in the first or 8 meV in the second, and that gain is counted. One that runs out of steps may have up to 50 meV left. The size correction (after Kumagai and Oba) uses a static permittivity of 37 to 56 by axis. Of two sites it is on the one that is lowest at a charge of 0, by 0.15 eV in PBEsol. Its other charges were started only there, and on another site its levels may differ.", "As the Fermi level rises through the gap, the defect's charge goes from +4 to 0. (+4/0) lies 1.25 eV above the valence-band top and 3.38 eV below the conduction-band bottom. It takes more than one electron at once (negative U), and there the charge +3 lies 0.25 eV higher, +2 lies 0.09 eV higher and +1 lies 0.28 eV higher. No negative state was found to be stable in the gap.", "Counting from the valence-band top, the study from r²SCAN's energies, in the same gap, has (+4/0) at 1.08 eV.", "At a charge of 0, it has 6 O at 1.85 to 2.52 Å, where Hf had 7 O at 2.02 to 2.37 Å (of which 1 O is now 2.77 Å away). At a charge of +4, it has 6 O at 1.84 to 2.01 Å, where Hf had 7 O at 2.02 to 2.37 Å (of which 1 O is now 3.80 Å away), and lies 0.5 Å off the site, and 2 O atoms have moved 1.0 Å off their sites, and two O have formed a bond of 1.48 Å.", "At a charge of +2, HSE06 leaves a force of 0.9 eV/Å, net of any in the perfect cell, on an atom of a localised state that misses being stable by 0.09 eV, so that state might gain up to some tenths of an eV by relaxing.", "In the study in r²SCAN, but for the move of the valence-band top to HSE06's, the last hole at a charge of +4 is bound hardly more deeply, if at all, than one that traps itself in the perfect crystal, which gains 0.81 eV with its self-interaction avoided. So it may belong or pass to the host, and that charge may not be stable. In such a compound of Ti, HSE06's gap may be too wide as well as too narrow, and the levels' depths err with it."], "on_the_method": {"known_error": "This sort of defect wasn't checked systematically, but donors' levels deeper than 0.1 eV were 0.3 eV from measured ones on average, and anion vacancies' 0.5 eV."}}, "run_times": {"this_property": ["Our DFT code, r²SCAN single point (44 atoms, 24 k-points): 7 s on 16 vCPUs (AMD EPYC).", "Our DFT code, HSE06 single point with band energies (44 atoms, 12 k-points, bands at 5 k-points): 4.2 min on 16 vCPUs (AMD EPYC).", "Our DFT code, r²SCAN single point with band energies (44 atoms, 48 k-points, bands at 4 k-points): 13 s on 16 vCPUs (AMD EPYC).", "Our DFT code, r²SCAN DFPT Γ-point phonons, permittivity and Born charges with their ground state (44 atoms, 24 k-points, further k-points of its own for the field's response): 12 min on 16 vCPUs (Intel Xeon).", "pydefect, finite-size charge corrections, 37 runs: 2 to 4 s each on 4 vCPUs, summing to 93 s.", "Its runs, timed or not, include those on the perfect crystal, and the semilocal search for the defect's structures."]}}